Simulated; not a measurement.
{"formula": "Mg3Ni2Ga9", "space_group": "Immm", "property": "electric field gradients and quadrupole couplings", "method": {"name": "r²SCAN", "program": "our DFT code", "known_error": "In our tests on 74 crystals, 83 quadrupole couplings of various elements lay typically 10% from the measured ones, and within 25% four times in five, though small ones can be far off."}, "notes": ["The gradients are for atoms at rest. Vzz is the tensor's principal value of largest size. A coupling is the size of eQVzz/h, for the isotope's tabulated quadrupole moment Q (Stone, IAEA, INDC(NDS)-0833, 2021). A site's number counts its element's sites in the structure's order.", "The gradient at Ni is less sure than the known error says. In our repeats of gradients over 0.3 × 10²¹ V/m² that passed our other checks, our DFT code's and VASP's sizes differed by over a quarter at 17 of 48 sites of Ni and 12 of 44 of Ir, against 4% of all others."], "caution": "Some of these results are doubtful; see the notes after them.", "structure": {"cell": {"a": 4.011, "b": 9.683, "c": 11.597}, "sites": [["Mg", "2a", 0, 0, 0], ["Mg", "4i", 0, 0, 0.305], ["Ni", "4h", 0, 0.1696, 0.5], ["Ga", "2d", 0.5, 0, 0.5], ["Ga", "8l", 0, 0.2894, 0.1347], ["Ga", "8l", 0, 0.3685, 0.3541]], "relaxed_in": "r²SCAN", "starting_structure": "a calculated one from the Alexandria database"}, "values": {"sites": {"Mg1": {"Vzz_1e21_V_per_m2": 0.84, "asymmetry": 0.01, "isotope": "25Mg", "quadrupole_coupling_size_MHz": 4.04, "highest_NQR_line_MHz": 1.21}, "Mg2": {"Vzz_1e21_V_per_m2": -0.55, "asymmetry": 0.12, "isotope": "25Mg", "quadrupole_coupling_size_MHz": 2.63, "highest_NQR_line_MHz": 0.787}, "Ni": {"Vzz_1e21_V_per_m2": 0.92, "asymmetry": 0.1, "isotope": "61Ni", "quadrupole_coupling_size_MHz": 3.61, "highest_NQR_line_MHz": 1.81}, "Ga1": {"Vzz_1e21_V_per_m2": 5.12, "asymmetry": 0.15, "Vzz_axis": "along c", "isotope": "69Ga", "quadrupole_coupling_size_MHz": 21.2, "highest_NQR_line_MHz": 10.6}, "Ga2": {"Vzz_1e21_V_per_m2": -3.63, "asymmetry": 0.62, "Vzz_axis": "along a", "isotope": "69Ga", "quadrupole_coupling_size_MHz": 15.0, "highest_NQR_line_MHz": 7.96}, "Ga3": {"Vzz_1e21_V_per_m2": 2.15, "asymmetry": 0.75, "Vzz_axis": "towards a neighbouring Ga", "isotope": "69Ga", "quadrupole_coupling_size_MHz": 8.89, "highest_NQR_line_MHz": 4.84}}}, "ground_state": {"method": "r²SCAN", "program": "our DFT code", "energy_above_hull_meV_per_atom": 54, "magnetic_order": "none"}, "notes_on_the_results": {"notes": ["At Ga2, a coarser mesh of k-points changes the gradient by 5%.", "At Ga3, a coarser mesh of k-points changes the gradient by 7%.", "By Löwdin's projections, Ga1's p orbital along the axis of Vzz holds 0.81 electrons, and the two across it 0.92 each on average; Ga2's p orbital along the axis of Vzz holds 0.86 electrons, and the two across it 0.78 each on average; Ga3's p orbital along the axis of Vzz holds 0.83 electrons, and the two across it 0.87 each on average. These counts move charge from anions to cations, so they compare only between sites with like neighbours, and to about 0.03 electron. In our tests an imbalance of under 0.2 electron followed the gradient poorly.", "At Mg1, Mg2 and Ni, a coarser mesh of k-points may change the gradient by up to a quarter, or by 0.04 × 10²¹ V/m² where it is small."]}, "run_times": {"this_property": ["Our DFT code, r²SCAN single point with electric field gradients, 2 runs (14 atoms): 12 s (375 k-points) and 29 s (864 k-points) on 16 vCPUs.", "Our DFT code, r²SCAN single point (14 atoms, 375 k-points): 12 s on 16 vCPUs (AMD EPYC).", "Together these used 14 vCPU-minutes."]}}